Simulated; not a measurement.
{"formula": "RhPd3Sb2", "space_group": "Ibam", "property": "Mössbauer parameters", "of": {"nucleus": "121Sb"}, "method": {"name": "r²SCAN", "program": "dft", "known_error": "In our tests its isomer shifts missed 16 measured ones by 0.5 mm/s on average, and its quadrupole couplings missed 83 measured ones of various elements, three of them Sb's, by 10% in the median."}, "notes": ["The parameters are for atoms at rest. Velocities are for the γ ray of 37.13 keV. The coupling is eQVzz, for the ground level's tabulated quadrupole moment Q of −543 mb (Stone, IAEA, INDC(NDS)-0833, 2021).", "The isomer shift is against InSb, from the density at the nucleus by a straight line that is fitted to the measured shifts of 16 sites. In our tests that line put InSb itself at +0.47 mm/s, and not at zero. How well it ranks similar crystals hasn't been tested.", "Spin–orbit coupling is left out, which can move the gradients at and beside Sb. In our tests it moved some heavy elements' by next to nothing, and Bi's in Bi₂Se₃ by over half."], "values": {"sites": {"Sb": {"isomer_shift_mm_per_s": 1.12, "quadrupole_coupling_mm_per_s": 5.89, "Vzz_1e21_V_per_m2": -13.4, "asymmetry": 0.27, "Vzz_axis": "at 18° to its shortest bond (to Pd)"}}}, "structure": {"cell": {"a": 5.715, "b": 12.992, "c": 5.74}, "sites": [["Rh", "4a", 0, 0, 0.25], ["Pd", "4b", 0.5, 0, 0.25], ["Pd", "8j", 0.2421, 0.3342, 0], ["Sb", "8j", 0.237, 0.1331, 0]], "relaxed_in": "r²SCAN", "starting_structure": "a calculated one from the Alexandria database"}, "ground_state": {"method": "r²SCAN", "program": "dft", "energy_above_hull_meV_per_atom": 38, "magnetic_order": "none"}, "notes_on_the_results": {"notes": ["By Löwdin's projections, Sb's valence shell holds 1.59 s and 3.29 p electrons, of which the p orbital along the axis of Vzz holds 1.15 electrons, and the two across it 1.07 each on average. These counts move charge from anions to cations, so they compare only between sites with like neighbours, and to about 0.03 electron. In our tests an imbalance of under 0.2 electron followed the gradient poorly. In a few test crystals an s electron was worth about −19 mm/s of shift, and a p electron +1."]}, "run_times": {"this_property": ["r²SCAN single point with electric field gradients, 2 runs (12 atoms): 14 s (432 k-points) and 18 s (864 k-points) on 16 vCPUs (Intel Xeon).", "r²SCAN single point (12 atoms, 432 k-points): 14 s on 16 vCPUs (AMD EPYC).", "Together these used 12 vCPU-minutes."]}}